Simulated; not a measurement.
{"formula": "Y3Ir2PtZn3", "space_group": "P-62m", "property": "Mössbauer parameters", "of": {"nucleus": "193Ir"}, "method": {"name": "r²SCAN", "program": "dft", "known_error": "These runs use's own PAW data, which differ from the ground state's."}, "notes": ["Spin–orbit coupling is left out, which can move the gradients at and beside Ir and Pt. In our tests it moved some heavy elements' by next to nothing, and Bi's in Bi₂Se₃ by over half."], "structure": {"cell": {"a": 7.161, "c": 3.864}, "sites": [["Y", "3f", 0.4086, 0, 0], ["Ir", "2d", "1/3", "2/3", 0.5], ["Pt", "1a", 0, 0, 0], ["Zn", "3g", 0.7469, 0, 0.5]], "relaxed_in": "r²SCAN", "starting_structure": "a calculated one from the Open Quantum Materials Database"}, "values": {"sites": {"Ir": {"isomer_shift_mm_per_s": 2.06, "quadrupole_splitting_mm_per_s": 3.65, "Vzz_1e21_V_per_m2": 23.6, "asymmetry": 0, "Vzz_axis": "along c"}}}, "ground_state": {"method": "r²SCAN", "program": "dft", "energy_above_hull_meV_per_atom": 13, "magnetic_order": "none"}, "notes_on_the_results": {"notes": ["The parameters are for atoms at rest. Velocities are for the γ ray of 73 keV. The splitting has the sign of eQVzz, for the ground level's tabulated quadrupole moment Q of +751 mb (Stone, IAEA, INDC(NDS)-0833, 2021).", "By Löwdin's projections in the DFT code, Ir's d orbitals hold 8.36 electrons, and dxy + dx²−y² − (dxz + dyz)/2 − dz² is +0.01, with z along the axis of Vzz. These counts move charge from anions to cations, so they compare only between sites with like neighbours, and to about 0.03 electron. A positive imbalance makes Vzz more positive, but uneven p orbitals, which aren't counted, often outweigh it.", "The isomer shift is against Ir metal, from the density at the nucleus by a straight line that is fitted to the measured shifts of 7 sites. So few sites make the known error itself unsure, and five of them are complex ions, which we calculated in salts of our own choice."]}, "run_times": {"this_property": ["r²SCAN single point with electric field gradients (9 atoms, 3,024 k-points): 3.1 min on 4 vCPUs (Intel Xeon).", "r²SCAN single point with electric field gradients on a coarser k-mesh as a check (9 atoms, 1,377 k-points): 35 s on 4 vCPUs (Intel Xeon).", "r²SCAN single point (9 atoms, 637 k-points): 31 s on 4 vCPUs (AMD EPYC).", "Together these used 17 vCPU-minutes."]}}